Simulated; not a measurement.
{"formula": "GdNi3Al9", "space_group": "R32", "property": "magnetic moments under pressure", "method": {"name": "r²SCAN, from cells of slightly less and more volume with the shape and atoms relaxed, at 0 K", "program": "dft", "known_error": "In our tests of r²SCAN on three strongly magnetic metals, the net moment's fall with pressure was within 12% of the measured one in two of them, but three times too small in YFe₂, and in 29 crystals whose d ln m/d ln V was 1 or more, another meta-GGA found no magnetic order in half, and typically differed by a factor of two in the rest."}, "notes": ["The remaining notes are on the crystal's structure and ground state.", "r²SCAN can choose the wrong magnetic order in a metal."], "structure": {"cell": {"a": 7.255, "c": 27.319}, "sites": [["Gd", "6c", 0, 0, 0.1668], ["Ni", "18f", 0, 0.6606, 0.4179], ["Al", "6c", 0, 0, 0.0518], ["Al", "6c", 0, 0, 0.2819], ["Al", "6c", 0, 0, 0.3867], ["Al", "9d", 0.6658, 0, 0], ["Al", "9e", 0.7923, 0, 0.5], ["Al", "18f", 0, 0.329, 0.5683]], "relaxed_in": "r²SCAN", "starting_structure": "a calculated one from the Materials Project"}, "values": {"log_moment_slope_with_log_volume": 0.05, "hydrostatic_bulk_modulus_GPa": 113}, "ground_state": {"method": "r²SCAN", "program": "dft", "energy_above_hull_meV_per_atom": 0, "magnetic_order": "antiferromagnetic"}, "notes_on_the_results": {"notes": ["With 2% less and more volume (steps of 0.02 in ln V), and the shape and atoms relaxed, in the same magnetic order, the pressure changes by +2.34 and −2.16 GPa, which is a bulk modulus of 113 GPa. Each 1% of volume changes a by 0.33% and c by 0.34%.", "The integral of the spin density's size, which is 0.59 μB per atom, changes by −0.11% when squeezed and by +0.11% when stretched, so d ln m/d ln V is 0.05."]}, "run_times": {"this_property": ["r²SCAN relaxation in a fixed cell, 5 runs (26 atoms, 245 k-points, spin-polarised): from 74 s (2 steps) to 2.2 min (4 steps) on 16 vCPUs (AMD EPYC), summing to 8.5 min."]}}